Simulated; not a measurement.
{"material": "amorphous SiO₂/largely crystalline HfO₂ with an oxide layer of 75% Rb and 25% Y", "family": "dipole layers between amorphous silica and largely crystalline hafnia", "design": {"dopant": "Rb", "codopant": "Y", "share": 25}, "added_cations_1e14_per_cm2": {"Rb": 5.44, "Y": 1.81}, "method": "Learned potentials made this structure. NEP89 quenched the two films, and PET-MAD relaxed them, and then, with every mass set to 25 u, melted the middle of the stack at 5000 K, held it at 3200 K for 4.5 ps, cooled it to 1400 K in 9 ps and then to 100 K, and relaxed it. r²SCAN at 500 eV (PAW, Γ point, dipole correction) then relaxed it for up to 12 steps, towards 0.12 eV/Å. Atoms tagged 0 stayed where the potentials put them, and those tagged 2 moved as one body. The undoped stacks' and crystalline oxides' values were calculated beforehand in the DFT code, with the same PAW files. A threshold shift is the vacuum step of a blank, which is the same stack with a layer of HfO₂, less this stack's.", "check_against_measurements": "This method missed its check: for six elements, differences between mean shifts were 0.32 V off, where 0.25 was allowed and predicting no change gives 0.44. That supports a large change's direction, and not its size. The other quantities are unchecked. No measured shift was compared for Rb. Measured with Y alone, in other stacks: −0.14 V for 0.1 nm of its oxide, and −0.22 V for 0.7 nm (Zheng et al., IEEE Transactions on Electron Devices, 2022).", "limits": "There is no silicon channel, gate metal or fixed charge, and the layer was put at the interface by hand. The potentials have no explicit long-range electrostatics. PET-MAD's energies favour large dipoles more than r²SCAN's do, so it probably exaggerates differences between layers. The slab's free faces can set its gap. The melt's height is fixed by an assumed volume for each oxide, which the added thickness mostly repeats.", "note": "This is one small glass. Its step scatters from glass to glass by 0.6 to 1.2 V, depending on the layer, so only the mean of many is a prediction. A state's shares are as the DFT code divides it among the atoms, and another division would give other shares.", "zero_of_the_shifts": "The blank only adds HfO₂ to HfO₂, which should shift nothing, yet its vacuum step lies 0.26 ± 0.05 V from that of the stack with no layer, for an unknown cause. So the zero of these shifts is unsure by about that much, and those from the blank were mostly more negative than the measured ones.", "threshold_shift_of_all_cells_V": {"mean": -1.668, "standard_error": 0.107, "cells": 122, "mean_from_the_stack_with_no_layer": -1.406}, "r2SCAN": {"vacuum_step_hafnia_less_silica_eV": -0.839, "slab_gap_eV": 3.665, "highest_filled_state_shares": {"O": 0.94, "Si": 0.05, "Hf": 0.0, "Y": 0.0, "Rb": 0.01}, "lowest_empty_state_shares": {"O": 0.4, "Si": 0.0, "Hf": 0.6, "Y": 0.0, "Rb": 0.0}, "threshold_shift_V": -0.705, "largest_force_left_eV_per_angstrom": 0.104, "dopants": {"Rb": {"effective_coordination_number": 5.76, "oxygen_bond_angstrom": 2.954, "share_of_its_oxygens_on_Si": 0.77, "share_of_its_oxygens_on_Hf": 0.37}, "Y": {"effective_coordination_number": 5.07, "oxygen_bond_angstrom": 2.218, "share_of_its_oxygens_on_Si": 0.73, "share_of_its_oxygens_on_Hf": 0.45}}, "Si_O_Si_bridges": 41, "oxygens_on_one_Si": 14, "O_O_bonds": 0}, "structure_from_the_learned_potentials": {"cell_angstrom": [10.5, 10.5, 29.0], "elements": "O Si Si Si O O O Si O O O O O O O Si O O Si Si O O Si O O Si O O Si O Si O Si O Si O O O Si O O O O O Si Si O O O Si O O O O Si O O Si O O O O O Si O Si O Si Si Si O O O O O Hf O Hf O O Hf Hf Hf Hf Hf O O O Hf O O O O Hf O Hf O O O O O O O O O O O O O Hf O Hf Hf O Hf Hf O O O O Hf Hf O O O Hf O O Hf O Hf Hf Hf O O O Hf O O O O Hf O O O O Y O Rb Rb O Rb O Rb Rb O Y Rb", "tags": "11101010011010101100010010001110100001111110111101101010100001010011101011112111111121212122222122121222122212212221111121112221112222112212212111111111111111", "positions_angstrom": [[4.605, 6.947, 16.427], [6.302, 9.976, 10.011], [3.177, 7.787, 16.423], [6.634, 8.382, 7.308], [10.127, 5.477, 11.737], [3.826, 2.789, 8.623], [7.53, 0.387, 10.557], [9.465, 2.589, 8.075], [0.504, 2.255, 7.612], [3.452, 1.842, 13.921], [0.736, 7.49, 10.545], [0.215, 10.23, 7.569], [5.947, 8.97, 11.184], [9.564, 5.928, 5.888], [5.166, 0.546, 9.537], [0.152, 10.073, 5.934], [0.855, 2.782, 11.705], [5.84, 3.008, 10.373], [8.408, 1.641, 5.639], [4.251, 2.934, 7.083], [5.741, 6.997, 7.31], [4.455, 10.248, 12.823], [5.97, 5.375, 7.23], [7.142, 5.053, 6.167], [4.869, 5.468, 10.805], [5.689, 0.572, 5.901], [8.088, 7.968, 6.764], [10.138, 7.206, 8.199], [0.946, 1.27, 11.376], [7.995, 6.167, 13.169], [6.138, 4.606, 10.262], [8.391, 1.663, 7.273], [3.951, 6.074, 12.091], [6.766, 9.087, 8.75], [2.854, 0.858, 5.946], [1.548, 0.157, 5.274], [4.211, 0.313, 5.231], [1.313, 0.878, 9.781], [9.884, 7.862, 9.725], [7.949, 1.837, 16.474], [3.953, 7.701, 12.078], [9.957, 0.532, 11.634], [0.759, 7.289, 13.311], [4.683, 4.481, 6.784], [3.432, 0.993, 12.581], [5.088, 8.757, 12.559], [5.933, 8.223, 13.801], [9.321, 1.894, 9.543], [3.076, 2.492, 6.021], [0.917, 6.575, 11.942], [8.624, 7.206, 10.546], [6.43, 4.784, 8.666], [9.53, 9.454, 9.627], [9.149, 4.119, 7.679], [6.575, 2.715, 16.482], [2.651, 0.53, 7.557], [4.585, 5.515, 13.445], [9.586, 7.378, 6.665], [9.504, 0.503, 5.24], [8.792, 3.213, 5.24], [6.974, 1.133, 5.05], [2.357, 5.746, 11.764], [6.045, 9.573, 6.395], [4.63, 2.032, 9.91], [5.433, 1.809, 6.937], [8.686, 4.574, 6.185], [1.946, 0.357, 12.303], [9.103, 0.385, 10.266], [8.553, 6.005, 11.681], [1.196, 0.878, 8.19], [7.559, 4.862, 11.001], [10.424, 8.464, 5.768], [8.396, 2.701, 20.227], [3.193, 2.798, 18.349], [4.905, 10.468, 20.124], [8.547, 6.834, 18.264], [10.162, 1.313, 22.135], [3.101, 4.123, 19.818], [4.766, 7.941, 20.258], [5.178, 5.249, 19.727], [4.902, 1.452, 18.672], [10.163, 4.136, 19.754], [10.167, 9.38, 19.782], [6.738, 9.372, 19.854], [6.662, 5.092, 23.523], [1.346, 5.254, 20.065], [4.913, 9.044, 23.888], [6.675, 0.347, 18.392], [4.914, 7.676, 22.417], [7.894, 6.623, 16.446], [3.158, 3.841, 21.938], [6.662, 6.559, 22.129], [10.165, 3.841, 21.94], [10.162, 5.09, 23.526], [3.16, 1.312, 22.132], [8.531, 1.437, 18.474], [4.909, 3.794, 23.888], [1.415, 9.04, 23.889], [8.46, 7.973, 20.241], [10.161, 6.56, 22.133], [8.461, 10.497, 20.054], [1.414, 3.794, 23.9], [1.411, 0.983, 23.95], [8.412, 0.987, 23.949], [6.429, 3.997, 15.565], [8.408, 6.238, 23.947], [6.669, 3.839, 21.94], [4.913, 0.985, 23.942], [6.534, 3.038, 18.164], [4.912, 2.426, 22.416], [6.669, 9.089, 21.934], [1.378, 1.51, 18.372], [1.411, 7.675, 22.415], [1.411, 6.237, 23.947], [8.413, 7.677, 22.415], [1.356, 6.69, 18.53], [5.239, 1.712, 16.515], [10.239, 5.528, 18.144], [1.431, 0.014, 19.903], [10.18, 8.07, 18.222], [10.162, 10.337, 23.52], [3.15, 9.435, 19.812], [3.313, 0.287, 18.156], [4.946, 2.723, 20.307], [3.164, 6.561, 22.133], [6.664, 10.34, 23.519], [10.164, 9.09, 21.933], [1.463, 7.97, 20.203], [6.712, 4.015, 19.915], [8.228, 5.246, 19.579], [1.411, 2.428, 22.424], [8.414, 2.43, 22.422], [3.161, 10.337, 23.519], [8.417, 3.795, 23.899], [6.632, 7.892, 18.42], [1.405, 2.762, 20.241], [3.161, 5.089, 23.524], [6.666, 1.311, 22.13], [10.105, 0.257, 18.169], [4.914, 6.237, 23.95], [8.415, 9.044, 23.89], [4.843, 6.835, 18.556], [3.161, 9.089, 21.932], [3.203, 8.167, 18.134], [3.712, 1.868, 11.216], [3.162, 9.1, 15.549], [6.357, 6.173, 14.682], [1.547, 1.464, 16.426], [10.167, 5.569, 15.107], [7.013, 9.573, 15.882], [3.136, 5.611, 18.413], [3.187, 4.234, 15.446], [10.172, 2.787, 18.3], [0.464, 9.561, 14.446], [1.508, 4.381, 9.578], [1.827, 6.9, 16.46], [3.377, 0.722, 15.763], [8.724, 2.891, 12.719]]}, "structure_after_r2SCAN": {"cell_angstrom": [10.5, 10.5, 29.0], "elements": "O Si Si Si O O O Si O O O O O O O Si O O Si Si O O Si O O Si O O Si O Si O Si O Si O O O Si O O O O O Si Si O O O Si O O O O Si O O Si O O O O O Si O Si O Si Si Si O O O O O Hf O Hf O O Hf Hf Hf Hf Hf O O O Hf O O O O Hf O Hf O O O O O O O O O O O O O Hf O Hf Hf O Hf Hf O O O O Hf Hf O O O Hf O O Hf O Hf Hf Hf O O O Hf O O O O Hf O O O O Y O Rb Rb O Rb O Rb Rb O Y Rb", "tags": "11101010011010101100010010001110100001111110111101101010100001010011101011112111111121212122222122121222122212212221111121112221112222112212212111111111111111", "positions_angstrom": [[4.539, 7.342, 16.221], [6.297, 10.011, 9.978], [3.117, 8.182, 16.202], [6.634, 8.382, 7.308], [10.1, 5.55, 11.693], [3.826, 2.789, 8.623], [7.521, 0.388, 10.575], [9.465, 2.589, 8.075], [0.504, 2.255, 7.612], [3.519, 2.126, 13.747], [0.708, 7.58, 10.558], [0.215, 10.23, 7.569], [5.873, 9.001, 11.114], [9.564, 5.928, 5.888], [5.194, 0.608, 9.507], [0.152, 10.073, 5.934], [0.762, 2.885, 11.559], [5.818, 3.068, 10.409], [8.408, 1.641, 5.639], [4.251, 2.934, 7.083], [5.741, 6.997, 7.31], [4.412, 10.42, 12.684], [5.97, 5.375, 7.23], [7.142, 5.053, 6.167], [4.848, 5.575, 10.718], [5.689, 0.572, 5.901], [8.088, 7.968, 6.764], [10.138, 7.206, 8.199], [0.897, 1.356, 11.34], [7.987, 6.383, 13.088], [6.12, 4.664, 10.261], [8.391, 1.663, 7.273], [3.924, 6.2, 11.99], [6.766, 9.087, 8.75], [2.854, 0.858, 5.946], [1.548, 0.157, 5.274], [4.211, 0.313, 5.231], [1.289, 0.866, 9.78], [9.877, 7.908, 9.697], [7.91, 2.208, 16.218], [3.849, 7.832, 11.991], [9.938, 0.578, 11.633], [0.795, 7.276, 13.322], [4.683, 4.481, 6.784], [3.399, 1.17, 12.497], [4.978, 8.903, 12.467], [5.838, 8.446, 13.716], [9.292, 1.906, 9.536], [3.076, 2.492, 6.021], [0.903, 6.618, 11.919], [8.593, 7.244, 10.456], [6.43, 4.784, 8.666], [9.519, 9.496, 9.607], [9.149, 4.119, 7.679], [6.535, 3.078, 16.25], [2.651, 0.53, 7.557], [4.597, 5.702, 13.339], [9.586, 7.378, 6.665], [9.504, 0.503, 5.24], [8.792, 3.213, 5.24], [6.974, 1.133, 5.05], [2.343, 5.802, 11.686], [6.045, 9.573, 6.395], [4.643, 2.081, 9.888], [5.433, 1.809, 6.937], [8.686, 4.574, 6.185], [1.897, 0.536, 12.341], [9.086, 0.412, 10.268], [8.535, 6.091, 11.626], [1.196, 0.878, 8.19], [7.53, 4.92, 11.017], [10.424, 8.464, 5.768], [8.35, 3.182, 19.986], [3.154, 3.28, 18.107], [4.841, 10.968, 19.897], [8.494, 7.301, 18.066], [10.11, 1.832, 21.889], [3.057, 4.604, 19.576], [4.711, 8.439, 20.012], [5.173, 5.733, 19.46], [4.843, 1.926, 18.446], [10.108, 4.616, 19.515], [10.123, 9.865, 19.536], [6.679, 9.863, 19.613], [6.61, 5.611, 23.277], [1.288, 5.735, 19.84], [4.862, 9.563, 23.642], [6.619, 0.819, 18.17], [4.862, 8.195, 22.171], [7.826, 7.001, 16.277], [3.106, 4.361, 21.691], [6.61, 7.079, 21.883], [10.114, 4.36, 21.694], [10.11, 5.61, 23.28], [3.108, 1.831, 21.886], [8.487, 1.899, 18.241], [4.857, 4.314, 23.642], [1.363, 9.56, 23.643], [8.407, 8.47, 20.001], [10.109, 7.079, 21.887], [8.417, 10.986, 19.812], [1.362, 4.313, 23.654], [1.359, 1.502, 23.704], [8.36, 1.506, 23.703], [6.433, 4.334, 15.308], [8.357, 6.758, 23.701], [6.617, 4.358, 21.694], [4.861, 1.504, 23.696], [6.513, 3.475, 17.908], [4.861, 2.945, 22.17], [6.618, 9.608, 21.688], [1.314, 1.993, 18.141], [1.36, 8.194, 22.169], [1.359, 6.756, 23.701], [8.361, 8.197, 22.169], [1.298, 7.162, 18.316], [5.183, 2.114, 16.295], [10.182, 6.0, 17.931], [1.378, 0.507, 19.673], [10.123, 8.545, 17.978], [10.11, 10.857, 23.274], [3.093, 9.916, 19.569], [3.25, 0.757, 17.93], [4.902, 3.22, 20.059], [3.112, 7.08, 21.887], [6.613, 10.86, 23.273], [10.112, 9.609, 21.687], [1.414, 8.469, 19.962], [6.671, 4.475, 19.666], [8.176, 5.726, 19.373], [1.36, 2.947, 22.178], [8.362, 2.949, 22.176], [3.109, 10.856, 23.273], [8.365, 4.314, 23.653], [6.584, 8.394, 18.177], [1.355, 3.256, 19.987], [3.109, 5.609, 23.278], [6.614, 1.831, 21.884], [10.064, 0.728, 17.927], [4.862, 6.756, 23.704], [8.364, 9.563, 23.644], [4.811, 7.316, 18.326], [3.11, 9.608, 21.686], [3.158, 8.639, 17.881], [3.609, 1.96, 11.091], [3.092, 9.481, 15.303], [6.336, 6.462, 14.56], [1.49, 1.965, 16.199], [10.05, 5.622, 15.078], [6.885, 9.976, 15.651], [3.091, 6.107, 18.23], [3.086, 4.575, 15.262], [10.109, 3.268, 18.053], [0.362, 9.589, 14.36], [1.534, 4.462, 9.487], [1.756, 7.316, 16.256], [3.287, 1.095, 15.603], [8.692, 2.955, 12.777]]}, "run_times": ["melt and quench of 2 cells with the learned potential PET-MAD, 64 runs (158 atoms): 3,027 to 5,849 s each on 4 vCPUs (AMD EPYC).", "r²SCAN relaxation, 123 runs (158 atoms): 144 to 1,060 s each on 16 vCPUs (AMD EPYC, Intel Xeon).", "HSE06 single point, 4 runs (158 atoms): 428 to 952 s each on 16 vCPUs (AMD EPYC, Intel Xeon)."]}